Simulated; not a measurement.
{"formula": "BaPt2CuGa4", "space_group": "R-3m", "property": "optical response and colour of a metal", "method": {"name": "r²SCAN", "program": "dft", "known_error": "In our tests on 21 metals, its reflectance near 633 nm missed the measured one by 4 percentage points in the median, but by 19 to 28 in copper, TiN and AuAl₂, and in an earlier test by 38 in VN."}, "notes": ["The spectrum is that of independent particles, without local fields or spin–orbit coupling. The free electrons' damping isn't calculated, but taken as 0.1 eV. The transitions between bands are smeared by 0.1 eV, and their lifetimes, which would smooth peaks and dips, are left out.", "A reflectance is a flat surface's at normal incidence, and the colour is that of its mirror reflection in daylight. They and ε are means over polarisations. The film is free-standing and has that mean ε, and the sunlight is AM1.5G. The sphere is far smaller than the wavelength, and a value for a range is a mean over photon energy.", "The lowest plasmon is taken as the first energy at which ε₁ rises through zero with an ε₂ under 2, or under 5 if that zero is sharp. The strongest peak of energy loss can lie far higher. Over 8 eV ε₁ often grazes zero, so the plasmon can be many eV wide, and another zero could have counted. Its energy hasn't been tested against measurement."], "values": {"unscreened_plasma_energy_of_free_electrons_eV": 5.41, "least_unscreened_plasma_energy_over_polarisations_eV": 2.91, "polarisation_of_plasmon_and_onset": "across c", "lowest_plasmon_eV": 12.51, "interband_onset_eV": null, "reflectance_percent": {"450 nm": 37, "550 nm": 55, "633 nm": 61, "650 nm": 62}, "permittivity_at_633_nm": {"ε1": -6.6, "ε2": 14}, "interband_ε2": {"0.5 eV": 65, "0.75 eV": 33, "1 eV": 19, "1.25 eV": 17, "1.5 eV": 16, "2 eV": 13, "3 eV": 8.3, "5 eV": 6.4}, "plasmonic_quality_−ε1/ε2_at_633_nm": 0.48, "colour_CIELAB": {"L*": 79, "a*": -1, "b*": 17, "C*": 17}, "sunlight_absorbed_by_an_opaque_piece_percent": 38, "daylight_through_a_10_nm_film_percent": 37, "width_of_hyperbolic_range_eV": 0.0, "absorption_of_a_small_sphere_in_water_um2_per_um3": {"400 to 700 nm": 25, "700 to 1350 nm": 4.6}, "mean_interband_ε2_from_800_to_2500_nm": 27}, "structure": {"cell": {"a": 4.295, "c": 28.919}, "sites": [["Ba", "3a", 0, 0, 0], ["Pt", "6c", 0, 0, 0.2251], ["Cu", "3b", 0, 0, 0.5], ["Ga", "6c", 0, 0, 0.1334], ["Ga", "6c", 0, 0, 0.4112]], "relaxed_in": "r²SCAN", "starting_structure": "a calculated one from the Alexandria database"}, "ground_state": {"method": "r²SCAN", "program": "dft", "energy_above_hull_meV_per_atom": 100, "magnetic_order": "none"}, "notes_on_the_results": {"notes": ["The free electrons' plasma energy is 5.41 eV (6.3 across c and 2.9 along c). The plasmon is given for light polarised across c, where the crystal conducts best. That polarisation's ε₁ first rises through zero at 2.91 eV, but with an ε₂ of 8.5 that is too damped to count as a plasmon. The lowest zero that is sharp, or has little loss, is the plasmon at 12.51 eV.", "Up to 8 eV, the mean ε₂ of the transitions between bands has local peaks of 11 at 3.7 eV and 6.5 at 7.1 eV. For light polarised across c, the ε₂ of the transitions between bands is already over 1 at 0.3 eV, the lowest energy that is looked at, so no onset is given. A clear window, in which it stays under 1 just above the plasmon, is looked for only where the plasmon lies under 5 eV.", "At 633 nm, depending on the polarisation, it reflects 63% across c and 58% along c, a contrast of 5 points.", "Between 0.5 and 5 eV, a small sphere of it in water absorbs with its most prominent peak at 2.56 eV, where its cross-section for each volume is 36 μm² per μm³ and ε is −1.7 + 6.9i for the polarisation that absorbs most. By 5 eV that cross-section has risen further, to 70. The sphere's plasmon needs ε₁ near −3.5 and a small ε₂.", "From 3.53 eV to 5.42 eV, ε₁ is negative for one polarisation and positive for another, and that is the widest of several such stretches. But to count as hyperbolic it has to be larger in size than ε₂ in both, and no such range is 0.05 eV wide. Within that stretch it comes nearest at 3.83 eV, where ε is −2.9 + 9.5i across c and 3.2 + 11i along c."]}, "run_times": {"this_property": ["r²SCAN single point with independent-particle optics (8 atoms, 400 k-points, 120 bands, k·p interpolation between the k-points): 1.8 min on 4 vCPUs (Intel Xeon)."]}}